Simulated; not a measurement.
{"formula": "CuAu3Te2", "space_group": "R-3m", "property": "surface energy and band edges", "of": {"face": "(0 0 0 1)", "termination": "half a plane of Cu, with Te at 0.27 Å beneath it as cut"}, "method": {"name": "r²SCAN+rVV10 on a slab, with HSE06 for the band edges that are marked so", "program": "dft", "known_error": "In our tests on ten faces, ionisation energies were on average 0.4 eV off in HSE06 and 0.8 in r²SCAN, and up to 1.1 and 1.7 too low (MgO), and seven faces' affinities 0.3 and 0.4 eV off on average, and up to 0.9 and 1.2; the surface energy is untested."}, "notes": ["The band edges are the crystal's own, and leave out the face's states in the gap.", "The cut leaves half of one plane on each side, and a face that ends in a whole plane can have very different values.", "The cut breaks 1.8 Cu–Te (2.67 Å) bonds per nm², besides 5.5 Cu–Au (2.73 Å) contacts, for the two new faces together.", "The slab is bare and stoichiometric. A learned potential (PET-OMat) chose its cut and starting positions, from which r²SCAN+rVV10 relaxed it, with its middle held. A reconstruction may have been missed.", "The remaining notes are on the crystal's structure and ground state.", "r²SCAN+rVV10 puts Cu's and Ag's filled d levels too high, so such a compound's gap is typically 0.6 to 1.1 eV too narrow, and can close.", "With spin–orbit coupling a gap in r²SCAN+rVV10 is usually too narrow, so it needn't be nearer the real one than the gap without."], "caution": "Some of these results are doubtful; see the notes after them.", "values": {"surface_energy_J_per_m2": 0.46, "ionisation_energy_eV": 5.02, "electron_affinity_eV": 4.01, "ionisation_energy_hse06_eV": 5.32, "electron_affinity_hse06_eV": 3.85, "gap_at_face_eV": 0.89, "filled_surface_states_above_valence_top_eV": 0.11, "tensile_surface_stress_averaged_over_directions_N_per_m": 0.3, "outer_atoms_move_out_from_slab_middle_A": {"Cu": -0.51}}, "structure": {"cell": {"a": 7.945, "c": 8.833}, "sites": [["Cu", "3a", 0, 0, 0], ["Au", "9d", 0.5, 0, 0.5], ["Te", "6c", 0, 0, 0.3023]], "relaxed_in": "r²SCAN+rVV10", "starting_structure": "a calculated one from the Open Quantum Materials Database", "slab": {"atoms": 84, "thickness_A": 20.6, "surface_cell": {"a": 7.95, "b": 13.76, "gamma": 90.0}}}, "ground_state": {"method": "r²SCAN+rVV10", "program": "dft", "energy_above_hull_meV_per_atom": 88, "magnetic_order": "none"}, "notes_on_the_results": {"notes": ["The values leave out spin–orbit coupling, which takes the crystal's gap from 1.01 to 0.79 eV, and can move both band edges.", "Another cut of this face, which the learned potential puts about as low or lower, wasn't calculated to the end or failed a check."]}, "run_times": {"this_property": ["The learned potential PET-OMat, first guess at the structure, which DFT may not use (6 atoms): 11 s on 4 vCPUs (AMD EPYC).", "The learned potential PET-OMat, screening and relaxations of candidate slabs, 3 runs (at most 128 atoms): from 61 s (1 face) to 7.9 min (12 faces) on 16 vCPUs, summing to 10 min.", "r²SCAN+rVV10 relaxation in a fixed cell, 6 runs (cell with vacuum): from 32 s (36 atoms, 6 k-points, 5 steps) to 2.7 min (72 atoms, 9 k-points, 6 steps) on 16 vCPUs, summing to 7.9 min.", "r²SCAN+rVV10 single point, 12 runs: from 6 s (12 atoms, 108 k-points) to 72 s (72 atoms, 12 k-points, cell with vacuum) on 16 vCPUs, summing to 6.5 min.", "r²SCAN+rVV10 single point, 2 runs: 11 s (6 atoms, 81 k-points) and 13 s (12 atoms, 54 k-points) on 4 vCPUs (Intel Xeon).", "r²SCAN+rVV10 single point with band energies, 3 runs (cell with vacuum): from 97 s (48 atoms, 18 k-points, bands at 22 k-points) to 2.0 min (84 atoms, 6 k-points, bands at 14 k-points) on 16 vCPUs (AMD EPYC), summing to 5.3 min.", "r²SCAN+rVV10 single point with band energies, 2 runs (6 atoms, bands at 1 k-point): 6 s (54 k-points) and 7 s (108 k-points) on 4 vCPUs (Intel Xeon).", "HSE06 single point with band energies (6 atoms, 108 k-points, bands at 3 k-points): 59 s on 16 vCPUs (Intel Xeon).", "HSE06 single point (60 atoms, 2 k-points, cell with vacuum): 2.1 min on 16 vCPUs (Intel Xeon).", "Together these used 8.8 vCPU-hours.", "These runs were for 4 cuts of its faces together."]}}